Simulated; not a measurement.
{"formula": "C4H6CuN6Na2O4", "space_group": "P2/c", "property": "orbital make-up of the electronic states", "method": {"name": "r²SCAN+rVV10, with Löwdin's projections of the states", "program": "our DFT code", "known_error": "In our tests on 61 crystals, our DFT code and VASP agreed within 0.05 eV on a centre and 1 point on a share nine times in ten, but another choice of orbitals often changes a share by 10 to 60% of itself, and typically moves a centre by 0.1 eV, or by 0.3 for an early metal's d and 0.7 for a metal's p."}, "notes": ["Our DFT code projects the states on free atoms' orbitals, made orthogonal by Löwdin's method, and our own script averages over energy, so counts and shares are approximate.", "A shell's centre is the mean energy of the middle 80% of its filled states, over all its element's atoms, and its marks are the means around their 10% and 90% points. Its count includes its share of the bonds, so a formally empty shell has one too.", "What a shell has below the lowest energy that is counted, as in the 2s bands of N, O and F, is left out, so its count can be short.", "Energies are from the valence-band top, and states are counted down to −12 eV. A shell may have gaps between its marks, so its centre is a mean and needn't be a level. Weight in a distant band can pull a mark far out, and the centre too.", "The shares of the highest filled and the lowest empty state are means over any states that are degenerate with them. Those within 0.3 eV can differ, since a flatter band nearby can outweigh that state.", "The rest of the states lies in shells that aren't named, such as most elements' outer s, or in no orbital, as between the atoms. Most metals' empty p shells aren't projected on, so their neighbours' counts and shares take in part of that weight.", "The remaining notes are on the crystal's structure and ground state.", "r²SCAN makes azides too stable beside N₂. So an azide can seem stable though the real one would release energy by giving off N₂.", "r²SCAN binds monovalent Cu in oxides too weakly against divalent Cu and the metal, by about 0.1 eV for each Cu atom in our test against measurement. So it makes Cu₂O unstable against CuO and Cu, though the real one is stable.", "Without a U, the gap in r²SCAN+rVV10 of a compound with moments on an open d shell can be several times too narrow.", "r²SCAN+rVV10 can choose the wrong magnetic order, or give one to a crystal that really has none."], "structure": {"cell": {"a": 6.624, "b": 7.781, "c": 11.137, "beta": 121.68}, "sites": [["Na", "4g", 0.2238, 0.1522, 0.1077], ["Cu", "2e", 0, 0.8813, 0.25], ["C", "4g", 0.3034, 0.1349, 0.4163], ["C", "4g", 0.4018, 0.2797, 0.5209], ["O", "4g", 0.1205, 0.0568, 0.4019], ["O", "4g", 0.3954, 0.0936, 0.3473], ["N", "4g", 0.0096, 0.2827, 0.6227], ["N", "4g", 0.1011, 0.4212, 0.6582], ["N", "4g", 0.1891, 0.4452, 0.1871], ["H", "4g", 0.2763, 0.3865, 0.4794], ["H", "4g", 0.4207, 0.2399, 0.6202], ["H", "4g", 0.4286, 0.323, 0.9615]], "relaxed_in": "r²SCAN+rVV10", "starting_structure": "a measured one from the Crystallography Open Database"}, "values": {"filled_shells": {"Cu 3d": {"electrons_per_atom": 9.3, "centre_eV": -2.12, "lower_mark_eV": -4.4, "upper_mark_eV": -0.7}, "C 2p": {"electrons_per_atom": 2.5, "centre_eV": -5.5, "lower_mark_eV": -7.3, "upper_mark_eV": -3.2}, "O 2p": {"electrons_per_atom": 4.8, "centre_eV": -3.92, "lower_mark_eV": -7.7, "upper_mark_eV": -1.3}, "N 2p": {"electrons_per_atom": 3.2, "centre_eV": -4.78, "lower_mark_eV": -7.8, "upper_mark_eV": -0.5}, "H 1s": {"electrons_per_atom": 0.6, "centre_eV": -5.15, "lower_mark_eV": -7.9, "upper_mark_eV": -3.7}}, "shares_within_0.3_eV_of_the_valence_band_top_percent": {"N 2p": 59, "Cu 3d": 23, "O 2p": 12, "C 2p": 1, "the rest": 4}, "shares_within_0.3_eV_of_the_conduction_band_bottom_percent": {"Cu 3d": 51, "N 2p": 29, "O 2p": 11, "C 2p": 1, "the rest": 7}, "shares_of_the_highest_filled_state_percent": {"N 2p": 59, "Cu 3d": 22, "O 2p": 13, "C 2p": 1, "the rest": 4}, "shares_of_the_lowest_empty_state_percent": {"Cu 3d": 52, "N 2p": 28, "O 2p": 12, "C 2p": 2, "the rest": 6}}, "ground_state": {"method": "r²SCAN+rVV10", "program": "our DFT code", "energy_above_hull_meV_per_atom": 264, "magnetic_order": "antiferromagnetic"}, "run_times": {"this_property": ["Our DFT code, r²SCAN+rVV10 single point with density of states (46 atoms, 48 k-points, 378-point k-mesh for the density of states, spin-polarised): 5.0 min on 16 vCPUs (AMD EPYC)."]}}